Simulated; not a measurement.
{"property": "core-level binding energies and their shifts (XPS)", "surface": "hydroxylated anatase TiO₂(001), with 4.7 terminal OH per nm²", "species": "What this step leaves on the surface.", "step": "Surface group's replacement, on hydroxylated anatase TiO₂(001), with 4.7 terminal OH per nm²: EtSH replaces a surface OH with SEt, releasing H₂O", "equation": "OH* + EtSH → SEt* + H₂O", "notation": "A star marks what is bound to the surface.", "molecules": ["EtSH, ethanethiol", "H₂O, water"], "structure_from": "r²SCAN+rVV10 in our DFT code relaxed it, after a search with a learned potential. In that functional the step's energy is +0.32 eV, where a negative one is downhill. That doesn't show that the step occurs, and the product may have lower forms.", "series": ["Core levels after a step on several surfaces: EtSH replaces a surface OH with SEt, releasing H₂O, changing the surface", "Core levels after a step on hydroxylated anatase TiO₂(001), with 4.7 terminal OH per nm²: HY replaces a surface OH with Y, releasing H₂O, changing the molecule HY"], "slab": "The slab was cut from the bulk crystal, with 4 trilayers, of which the lowest 2 are held. Split water has opened every third row of its Ti–O–Ti bridges, at places that were sought with the learned potential PET-MAD and ranked in r²SCAN+rVV10. Its back has the same ending, which is held too. Here its cell has 77 O, 36 Ti, 16 H, 2 C and S in all, on 1.28 nm², which makes 0.78 of the added species per nm². The spacing of the opened rows is this cell's, and the slab leaves out the real clean face's reconstruction. One OH in six gives no hydrogen bond.", "definition": "A binding energy is the energy that takes one electron out of that atom's core shell, with the other electrons relaxed and the nuclei held, as in the main line of an X-ray photoelectron spectrum (XPS). It counts from the clean face's vacuum level, with the substrate's own lines held where they are on the clean face, as spectra are aligned in practice. A measured spectrum counts from the sample's Fermi level, and so lies several eV lower, so it's the distances between the lines here, the substrate's included, that compare with one. A shift is this line less the other, so that a positive one is a higher binding energy. Its initial-state part is the change in the depth of the shell's Kohn–Sham level without a hole, and its final-state part is the rest, which is negative where the hole is better screened. Satellites, multiplets and vibrations are left out.", "method": "Plane-wave PAW DFT in VASP 6.6.1, in r²SCAN, HSE06 and PBEsol, all on that one structure, with a cutoff of 450 eV, real-space projectors, Gaussian smearing of 0.05 eV, a shifted 2×2 mesh, and the Coulomb kernel cut off across the vacuum. The PAW files are O, Ti_sv, H, C and S_GW. Each energy is the difference of two self-consistent total energies, with and without the hole (ΔSCF). The hole is spherical and has no spin, and the rest of the core is frozen. The runs have no spin. The electron leaves the slab. Our own classical correction turns the thin slab, with a hole in every cell, into a thick solid with one hole. It treats the hole as a charge in a layered dielectric (after Komsa and Pasquarello, Phys. Rev. Lett. 110, 095505, 2013), whose permittivity is the slab's own answer to a field in r²SCAN. With a hole the bands' fillings are held, with few or no empty bands, so VASP's warnings of too few bands and of their order are expected. The energy is minimised until a step gains under 3 meV, or for at most 16 steps (twice, if those still gain over 30), in PBEsol from the ground state's orbitals, and then in each other functional from the last one's. That aims at the state which grows out of the ground state, though where the hole pulls an empty level down, electrons can drift into it. HSE06 took one point of that mesh, plus r²SCAN's change from there to the whole mesh. Charges are Bader's, from critic2, and count the hole's own. They're only a rough guide to a shift, since a hole makes its atom's basin swell, and the border between two atoms of one element moves easily. So a species' gain of Bader electrons overstates what the hole draws from the slab, most of all where its atom is bonded to the surface. A bond here is a distance within about 0.4 Å of the sum of two covalent radii.", "scale": "The calculation gives only differences, so each functional is made to match one measured line of each element, which no shift depends on: S 2p3/2 at 170.2 eV in H2S gas (as given by Jolly, 1980); C 1s at 290.84 eV in CH4 gas (as given by Wang and Chong, 2025); Ti 2p3/2 at 453.8 eV from the Fermi level in titanium (as given by the X-Ray Data Booklet), with HSE06 made to match r²SCAN on TiCl4 gas instead; O 1s at 539.9 eV in H2O gas (as given by Ozaki et al., 2016). ", "known_errors": "Our lab check was on OH, water and small molecules on oxides, half of them on TiO₂. r²SCAN missed 14 measured shifts between two lines of one element in one sample by 0.30 eV on average, or 11% of their mean size (HSE06 by 0.31 eV and PBEsol by 0.29 eV), and by 1.1 at most, and had the right sign in 14 of the 14 of 0.2 eV or more. It missed 4 distances between lines of unlike elements by 0.34 eV on average, or 0.16% (HSE06 by 0.26 eV and PBEsol by 0.53 eV), and by 0.5 at most. That met our own marks. It had no case like this one, with such a species on this sort of substrate, so these values' errors may be larger. A transition metal's own line in a compound is less sure: r²SCAN missed 6 measured shifts of Ti, Cr, Fe and Co between gases by 0.45 eV on average, or 18% (HSE06 by 0.30 eV). The scale of Ti is set in a metallic crystal, and carries over to other materials less well. On such scales r²SCAN's binding energies of gases were off from measurements by -0.1 to +0.1 eV for Sn, -1.2 to -0.3 eV for Ti, -1.1 to -0.3 eV for Cr, +0.3 to +0.4 eV for Fe and +0.2 to +0.9 eV for Co (at most 0.3%), and no other element was tested. A distance between such a line and another element's has that error too, and shifts between like compounds should be surer. On the molecules by which we chose the PAW files, r²SCAN's shifts differed on average from those of all-electron PySCF, whose whole core relaxes, by 0.29 eV for S (6%; 6 molecules; 0.05 eV in the final-state part alone), 0.05 eV for C (1%; 10 molecules; 0.03 eV in the final-state part alone), 0.09 eV for Ti (3%; 3 molecules; 0.10 eV in the final-state part alone) and 0.03 eV for O (2%; 8 molecules; 0.05 eV in the final-state part alone). In tests on a few insulators and semiconductors, a line moved by 0.03 eV on average and 0.16 at most with the holes twice as far apart, at the same coverage (21 holes, in PBEsol); by 0.03 eV on average and 0.10 at most with a thicker slab (9 holes, in PBEsol); by 0.01 eV on average and 0.08 at most with a finer k-mesh (15 holes, in PBEsol); by 0.03 eV on average and 0.13 at most with a cutoff of 600 eV and exact projectors (9 holes, in r²SCAN). Between our thin slabs of one compound, the distance of the substrate's own lines from each other varies by up to about 0.4 eV (0.7 in SrTiO₃). No shift of a surface species from a free molecule was checked against measurements, and such a one also has the error of the face's vacuum level. The lines are for this coverage, and include the field of the species in the other cells. In three PBEsol tests outside metals, a quarter of the coverage moved a line by 0.14 to 0.37 eV, or 14 to 27% of the species' change to the vacuum level. A line also depends on its structure: bonds 0.02 Å shorter moved one molecule's Hf 4f by 0.22 eV.", "substrate": {"about": "Its own lines are of a hole on one atom near the clean slab's middle, which is only 5 Å under its outermost atoms, moved by their initial-state shifts to the mean of that element's atoms there.", "binding_energy_eV": {"Ti 2p3/2": {"r²SCAN": 463.5, "HSE06": 463.84, "PBEsol": 463.03}, "O 1s": {"r²SCAN": 535.65, "HSE06": 535.76, "PBEsol": 535.69}}, "standard_deviation_of_those_atoms'_levels_in_r²SCAN_eV": {"Ti": 0.06, "O": 0.12}, "electronic_permittivity_in_the_slab's_middle_in_r²SCAN": 5.6, "change_of_the_vacuum_level_from_the_clean_face's_in_r²SCAN_eV": -0.1}, "lines": [{"line": "S 2p3/2", "atom": "S1", "which_is": "S in C2H5S, bonded to C, and to Ti of the surface", "atoms_like_it_with_itself": 1, "bond_lengths_ang": {"C": [1.84], "surface Ti": [2.33]}, "hydrogen_bonds": ["accepted from O, 1.94 Å from the H"], "height_over_the_clean_face's_outermost_heavy_atom_ang": 0.6, "binding_energy_eV": {"r²SCAN": 167.06, "HSE06": 167.12, "PBEsol": 167.14}, "shifts": [{"from": "free EtSH's S bonded to H and C", "eV": {"r²SCAN": -2.12, "HSE06": -2.07, "PBEsol": -2.08}, "initial-state_part_in_r²SCAN_eV": 0.29, "final-state_part_in_r²SCAN_eV": -2.41}], "in_r²SCAN": {"bader_charge_without_and_with_the_hole_e": [-0.49, -0.3], "species'_gain_of_bader_electrons_with_the_hole": 0.42, "correction_for_the_hole's_images_already_included_eV": 2.58}}, {"line": "C 1s", "atom": "C2", "which_is": "C in C2H5S, bonded to 2 H, C and S", "atoms_like_it_with_itself": 1, "bond_lengths_ang": {"H": [1.09, 1.09], "C": [1.52], "S": [1.84]}, "height_over_the_clean_face's_outermost_heavy_atom_ang": 1.5, "binding_energy_eV": {"r²SCAN": 290.37, "HSE06": 290.41, "PBEsol": 290.34}, "shifts": [{"from": "free EtSH's C bonded to 2 H, C and S", "eV": {"r²SCAN": -1.17, "HSE06": -1.14, "PBEsol": -1.24}, "initial-state_part_in_r²SCAN_eV": 0.42, "final-state_part_in_r²SCAN_eV": -1.59}], "in_r²SCAN": {"bader_charge_without_and_with_the_hole_e": [-0.03, -1.05], "species'_gain_of_bader_electrons_with_the_hole": 0.24, "correction_for_the_hole's_images_already_included_eV": 2.76}}, {"line": "C 1s", "atom": "C3", "which_is": "C in C2H5S, bonded to 3 H and C", "atoms_like_it_with_itself": 1, "bond_lengths_ang": {"H": [1.09, 1.09, 1.09], "C": [1.52]}, "height_over_the_clean_face's_outermost_heavy_atom_ang": 2.4, "binding_energy_eV": {"r²SCAN": 289.83, "HSE06": 289.85, "PBEsol": 289.81}, "shifts": [{"from": "free EtSH's C bonded to 3 H and C", "eV": {"r²SCAN": -1.08, "HSE06": -1.06, "PBEsol": -1.11}, "initial-state_part_in_r²SCAN_eV": 0.18, "final-state_part_in_r²SCAN_eV": -1.26}], "in_r²SCAN": {"bader_charge_without_and_with_the_hole_e": [0.04, -1.08], "species'_gain_of_bader_electrons_with_the_hole": 0.19, "correction_for_the_hole's_images_already_included_eV": 2.94}}, {"line": "Ti 2p3/2", "atom": "Ti4", "which_is": "surface Ti bonded to 4 O, and to S of the species", "atoms_like_it_with_itself": 1, "bond_lengths_ang": {"O": [1.76, 1.94, 1.96, 2.03], "species S": [2.33]}, "height_over_the_clean_face's_outermost_heavy_atom_ang": -1.5, "binding_energy_eV": {"r²SCAN": 462.8, "HSE06": 462.95, "PBEsol": 462.41}, "shifts": [{"from": "the substrate's own line", "eV": {"r²SCAN": -0.7, "HSE06": -0.89, "PBEsol": -0.63}, "initial-state_part_in_r²SCAN_eV": -0.68, "final-state_part_in_r²SCAN_eV": -0.02}], "in_r²SCAN": {"bader_charge_without_and_with_the_hole_e": [2.17, 1.93], "correction_for_the_hole's_images_already_included_eV": 2.46}}], "agreement_of_the_functionals": {"shifts_whose_sign_they_agree_on": 4, "shifts_whose_sign_they_disagree_on": 0, "their_mean_span": "0.12 eV, or 9% of the shifts' mean size"}, "clean_face's_top_atoms'_binding_energies_in_r²SCAN_eV": ["Ti bonded to 5 O, 1.7 Å deep: 463.21"], "structure": {"about": "In Å, with z along the outward normal. The atoms with lines are numbered, and the rest of the species and the slab's nearest atoms follow.", "cell_ang": [[11.325, 0.0, 0.0], [0.0, 11.325, 0.0], [0.0, 0.0, 25.0]], "atoms": ["S1 0.00 0.00 0.00", "C2 -1.48 0.62 0.89", "C3 -2.11 -0.47 1.73", "Ti4 -0.27 0.88 -2.14", "H -2.98 -0.08 2.26", "H -2.44 -1.30 1.11", "H -1.40 -0.86 2.47", "H -2.19 1.02 0.17", "H -1.13 1.46 1.50", "O -0.35 2.56 -1.62", "O 1.60 0.55 -2.56", "H -0.24 -1.87 -0.44", "O -2.16 0.51 -2.51", "O -0.29 0.44 -4.12", "H -4.10 -1.75 -0.66", "O -4.44 -0.20 -0.74", "O -3.99 -2.74 -0.73", "O -3.98 2.55 -1.56", "O -0.13 -2.82 -0.74", "Ti -4.05 0.88 -2.19", "Ti 1.60 0.37 -4.56", "Ti -2.16 0.38 -4.56", "Ti -0.29 4.23 -2.37", "H -5.38 -0.20 -0.50", "H 2.27 -2.72 -0.44"]}, "run_times": ["the ground state of a slab in VASP, in PBEsol and then r²SCAN, with its answer to a field (132 atoms): 1,547 s on 16 vCPUs (AMD EPYC).", "the ground state of a slab in VASP, in PBEsol and then r²SCAN and then HSE06 (132 atoms): 4,480 s on 16 vCPUs (AMD EPYC).", "a core hole of a slab in VASP, in PBEsol and then r²SCAN, 4 runs (132 atoms): 624 to 970 s each on 16 vCPUs (AMD EPYC).", "a core hole of a slab in VASP, in PBEsol and then r²SCAN and then HSE06, 4 runs (132 atoms): 2,061 to 3,129 s each on 16 vCPUs (AMD EPYC, Intel Xeon)."]}